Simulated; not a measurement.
{"material": "amorphous Si₆₈B₂₂Mg₁₀ oxide", "family": "silicate glasses and oxynitrides", "design": {"base": "Si", "second": "Mg", "second_percent": 10, "third": "B", "third_percent": 22, "fourth": null, "fourth_percent": 0, "nitrogen": 0}, "nominal_atomic_percent": {"B": 7.89, "Mg": 3.58, "O": 64.16, "Si": 24.37}, "method": "One cell of this glass, which learned potentials quenched from the melt and DFT then relaxed. One cell's values scatter about the glass's. Springs kept the hot anions from pairing. So fast a quench leaves more disorder than a real glass has, and the composition may really crystallise or unmix. VASP then calculated the cells in r²SCAN+rVV10 at one k-point, without spin. A cell counts as relaxed if no force is over 0.15 eV/Å. A learned potential proposes how the ions follow a strain or a field, and directions in which it slides are pinned. That can leave one cell's modulus a fifth too high. The moduli are Voigt's averages, an upper bound. Neighbours are counted within 1.32 times the cation's usual distance to its three nearest anions, and their means are over the cations. The mean bond length averages each kind of bond's median. The formation energy is from the elements' crystals and molecules, whose runs had their own cutoff and k-meshes, with no correction. The electrons' responses are plain r²SCAN's. The spectrum is of independent electrons on a finer mesh, with the empty bands raised by HSE06's shift. Tauc's line is fitted where α is 30,000 to 200,000 per cm, and no gap is given where it ends well below the cells' lowest transitions. The index is at 633 nm, from ε∞ in a finite field, with that spectrum's dispersion.", "check_against_measurements": {"summary": "Against measurements on dense films and bulk glasses of oxides and oxynitrides, this method's mean error, and its root-mean-square error in a change, were: density 1% low and 5% (45 cases); Young's modulus 18% low and 21% (29 cases); index 1% high and 3% (34 cases); dielectric constant κ 3% low and 37% (76 cases); Tauc gap 13% low and 23% (31 cases, and 1 with no value). Over amorphous materials of all sorts, they were 1% high and 2% for 50 bond lengths, and 1% high and 13% for 53 coordination numbers. No formation energy or thermal conductivity was compared.", "properties": {"density": {"bar": "met", "least_change_taken_as_resolved": "12%"}, "Young's modulus": {"bar": "missed, with an error in a change of 21% (23% among films), against a bar of 11% and 64% for predicting no change", "least_change_taken_as_resolved": "26%"}, "refractive index": {"bar": "missed, with an error in a change of 4.1% among films, against a bar of 3.5% and 19% for predicting no change", "least_change_taken_as_resolved": "7%"}, "dielectric constant κ": {"bar": "missed, with an error in a change of 37% (45% among films), against a bar of 15% and 90% for predicting no change", "least_change_taken_as_resolved": "57%"}, "Tauc gap": {"bar": "missed, with an error in a change of 23%, against a bar of 9% and 39% for predicting no change", "least_change_taken_as_resolved": "26%"}, "mean bond length": {"bar": "missed, with an error in a change of 2.7% among films, against a bar of 2% and 22% for predicting no change", "least_change_taken_as_resolved": "4%"}, "mean coordination number": {"bar": "missed, with an error in a change of 13% (15% among films), against a bar of 10% and 69% for predicting no change", "least_change_taken_as_resolved": "17%"}}}, "caution": "Some of these results are doubtful; see the notes after them.", "atoms_in_the_cell": {"B": 8, "Mg": 3, "O": 65, "Si": 25}, "density_g_per_cm3": 2.251, "youngs_modulus_gpa": 61.085, "mean_coordination": 3.778, "mean_bond_length_angstrom": 1.603, "formation_energy_ev_per_atom": -2.879, "static_dielectric_constant": 4.103, "refractive_index": 1.487, "tauc_gap_ev": 7.364, "bulk_modulus_gpa": 36.123, "shear_modulus_gpa": 25.073, "electronic_dielectric_constant": 2.189, "hse06_gap_between_levels_at_gamma_ev": 5.785, "failures": [], "structure_from_the_learned_potential": {"cubic_cell_side_angstrom": 11.205, "positions_angstrom": {"B": [[3.728, 5.062, 7.205], [3.321, 1.821, 1.465], [11.162, 9.344, 8.429], [4.013, 3.756, 0.073], [6.149, 2.569, 4.485], [3.492, 0.134, 6.167], [2.578, 6.507, 4.915], [1.422, 6.393, 0.16]], "Mg": [[7.381, 4.153, 7.783], [2.238, 10.372, 2.238], [2.929, 8.906, 4.658]], "O": [[0.63, 10.029, 7.478], [1.379, 6.079, 10.046], [10.49, 9.721, 4.76], [4.951, 9.834, 8.335], [6.537, 9.891, 4.008], [10.084, 5.237, 2.17], [9.735, 8.858, 11.008], [1.464, 2.771, 4.19], [1.398, 9.124, 3.408], [1.047, 1.361, 8.001], [5.345, 3.738, 0.369], [3.763, 3.695, 7.221], [6.464, 6.214, 11.056], [9.798, 9.272, 8.429], [5.038, 0.025, 10.501], [10.394, 4.182, 10.958], [4.972, 3.051, 4.984], [3.919, 9.903, 3.127], [5.551, 6.813, 8.664], [0.252, 2.997, 1.838], [8.631, 0.299, 4.594], [5.595, 7.948, 2.639], [6.264, 2.71, 7.263], [9.552, 0.02, 0.914], [6.714, 10.674, 6.413], [7.683, 8.076, 9.549], [3.533, 6.968, 3.923], [4.138, 1.178, 6.682], [2.997, 9.674, 10.316], [5.319, 8.544, 10.594], [4.132, 10.113, 5.937], [2.287, 5.155, 4.882], [2.825, 5.66, 8.036], [5.824, 8.158, 6.434], [7.172, 3.377, 4.098], [3.577, 4.663, 10.378], [6.253, 1.209, 4.396], [10.325, 3.211, 8.454], [1.157, 5.444, 1.099], [0.815, 10.063, 0.559], [2.076, 7.46, 5.653], [0.685, 8.742, 9.419], [11.081, 0.78, 3.357], [7.202, 5.808, 6.879], [4.673, 5.727, 1.774], [9.275, 1.884, 10.387], [10.888, 4.645, 4.596], [7.173, 4.856, 1.966], [10.739, 7.166, 3.951], [7.107, 1.176, 0.507], [0.943, 3.608, 6.612], [6.015, 10.284, 1.526], [8.522, 5.67, 4.138], [10.243, 9.084, 2.299], [4.58, 5.83, 6.489], [5.915, 5.772, 4.076], [2.152, 0.109, 5.859], [1.578, 3.557, 9.194], [2.215, 1.23, 2.168], [10.81, 0.8, 5.948], [8.126, 4.139, 9.505], [1.73, 7.699, 0.473], [3.099, 2.911, 0.701], [4.52, 1.201, 1.551], [8.155, 10.672, 9.979]], "Si": [[10.365, 9.835, 0.913], [11.064, 4.437, 1.178], [5.886, 6.633, 7.061], [0.884, 1.997, 2.914], [8.501, 0.669, 11.037], [11.078, 8.703, 3.639], [4.585, 9.799, 9.904], [1.106, 4.089, 5.096], [4.887, 6.586, 3.134], [9.465, 3.415, 9.846], [0.844, 0.277, 6.835], [4.849, 2.666, 6.582], [0.647, 2.939, 8.04], [8.803, 9.199, 9.718], [5.49, 9.676, 6.817], [7.205, 4.925, 3.6], [1.587, 8.998, 10.703], [10.221, 0.101, 4.619], [5.966, 5.142, 0.937], [5.696, 0.423, 0.717], [6.274, 7.377, 9.973], [2.328, 4.956, 9.385], [10.068, 5.717, 3.715], [7.083, 11.13, 4.877], [5.466, 9.534, 2.846]]}}, "structure_relaxed_by_dft": {"cubic_cell_side_angstrom": 11.195, "positions_angstrom": {"B": [[3.72, 5.055, 7.196], [3.312, 1.819, 1.457], [11.152, 9.337, 8.41], [4.006, 3.759, 0.069], [6.13, 2.558, 4.476], [3.489, 0.135, 6.157], [2.581, 6.508, 4.929], [1.422, 6.392, 0.168]], "Mg": [[7.382, 4.153, 7.775], [2.251, 10.361, 2.235], [2.938, 8.893, 4.644]], "O": [[0.624, 10.012, 7.444], [1.374, 6.083, 10.04], [10.48, 9.716, 4.767], [4.928, 9.814, 8.316], [6.541, 9.871, 3.994], [10.081, 5.241, 2.177], [9.719, 8.847, 11.004], [1.471, 2.773, 4.18], [1.402, 9.126, 3.412], [1.043, 1.348, 8.008], [5.346, 3.729, 0.358], [3.744, 3.686, 7.21], [6.463, 6.211, 11.053], [9.786, 9.271, 8.424], [5.059, 0.024, 10.473], [10.385, 4.194, 10.951], [4.947, 3.036, 4.976], [3.926, 9.887, 3.121], [5.569, 6.771, 8.644], [0.247, 2.995, 1.838], [8.62, 0.305, 4.582], [5.596, 7.926, 2.624], [6.256, 2.727, 7.249], [9.542, 0.022, 0.926], [6.702, 10.665, 6.402], [7.668, 8.074, 9.529], [3.528, 6.959, 3.917], [4.142, 1.168, 6.685], [2.998, 9.686, 10.332], [5.296, 8.518, 10.568], [4.124, 10.098, 5.917], [2.282, 5.154, 4.902], [2.818, 5.66, 8.022], [5.822, 8.142, 6.423], [7.155, 3.374, 4.102], [3.576, 4.678, 10.368], [6.238, 1.199, 4.376], [10.318, 3.207, 8.458], [1.166, 5.436, 1.105], [0.806, 10.055, 0.572], [2.095, 7.47, 5.667], [0.698, 8.757, 9.408], [11.072, 0.776, 3.352], [7.209, 5.787, 6.83], [4.663, 5.705, 1.768], [9.265, 1.898, 10.394], [10.873, 4.636, 4.605], [7.164, 4.849, 1.97], [10.739, 7.159, 3.968], [7.104, 1.187, 0.531], [0.942, 3.586, 6.61], [6.015, 10.261, 1.505], [8.513, 5.672, 4.135], [10.228, 9.067, 2.309], [4.578, 5.816, 6.473], [5.902, 5.763, 4.072], [2.148, 0.125, 5.846], [1.585, 3.557, 9.188], [2.209, 1.226, 2.163], [10.797, 0.816, 5.942], [8.115, 4.155, 9.501], [1.733, 7.7, 0.478], [3.093, 2.921, 0.706], [4.505, 1.184, 1.535], [8.146, 10.67, 9.979]], "Si": [[10.349, 9.823, 0.925], [11.057, 4.437, 1.182], [5.892, 6.613, 7.035], [0.884, 1.991, 2.908], [8.492, 0.678, 11.04], [11.072, 8.697, 3.649], [4.578, 9.79, 9.889], [1.106, 4.079, 5.1], [4.876, 6.573, 3.124], [9.453, 3.423, 9.846], [0.842, 0.278, 6.825], [4.835, 2.66, 6.577], [0.649, 2.929, 8.043], [8.792, 9.196, 9.711], [5.479, 9.662, 6.802], [7.198, 4.92, 3.604], [1.586, 9.002, 10.701], [10.21, 0.107, 4.616], [5.964, 5.13, 0.931], [5.695, 0.422, 0.711], [6.269, 7.361, 9.956], [2.323, 4.963, 9.378], [10.064, 5.715, 3.724], [7.075, 11.115, 4.863], [5.472, 9.515, 2.829]]}}, "notes_on_the_results": {"known_limit": "Over the 6 cells of amorphous Si₆₈B₂₂Mg₁₀ oxide, 3 of the 48 B atoms have only two neighbours. The learned potential's fast quench often leaves such atoms, so boron's coordination here, and the properties that depend on it, needn't be a real glass's."}, "run_times": ["melt and quench on the learned potential PET-MAD-S 1.6 (with VASP's single points, to correct its pressure), 6 runs (100 to 103 atoms): 2,896 to 5,176 s each on 4 vCPUs (AMD EPYC, Intel Xeon).", "r²SCAN+rVV10 relaxation in VASP, 6 runs (100 to 103 atoms): 237 to 865 s each on 16 vCPUs (AMD EPYC).", "r²SCAN response to a field in VASP, 4 runs (100 to 101 atoms): 877 to 1,529 s each on 16 vCPUs (AMD EPYC).", "r²SCAN response to a field in VASP (again, by damped steps, as the Born charges had missed their sum rule), 2 runs (100 atoms): 1,401 to 1,420 s each on 16 vCPUs (AMD EPYC).", "r²SCAN+rVV10 force constants in VASP, 4 runs (100 to 101 atoms): 401 to 735 s each on 16 vCPUs (AMD EPYC).", "r²SCAN+rVV10 elastic constants in VASP, 6 runs (100 to 103 atoms): 669 to 1,370 s each on 16 vCPUs (AMD EPYC).", "HSE06 levels in VASP, 4 runs (100 to 101 atoms): 94 to 165 s each on 16 vCPUs (AMD EPYC, Intel Xeon).", "r²SCAN optical spectrum in VASP, 4 runs (100 to 101 atoms): 398 to 661 s each on 16 vCPUs (AMD EPYC, Intel Xeon)."]}